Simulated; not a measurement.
{"formula": "CrNpCl6", "space_group": "C2/m", "property": "magnetic ground state among collinear orders", "method": {"name": "r²SCAN+U+rVV10 (U = 1 eV on Cr)", "program": "dft", "known_error": "On oxides and halides with a U in our tests, it told rightly whether a magnet has a net moment or is an antiferromagnet in 158 of 184, missed measured ordered moments by 0.3 μB on average, and gave an order to 10 of 11 that really have none."}, "notes": ["The moments are spins alone, and a site's is that within a sphere whose radius is about 0.4 of its atom's shortest bond.", "The values with spin–orbit coupling rest on a further run, with no atom moved and the spins started along c. All the others leave it out. A small change in an actinide's spin doesn't show that the coupling matters little.", "A partly filled 5f shell has several states in r²SCAN, and a calculation can end in one that is up to 0.1 eV per atom above the lowest, with another gap and another ranking of the magnetic orders.", "The moments on neptunium are the spins alone, without the orbital moment, which opposes the spin and is usually as large or larger. The real moments on neptunium, and their order, may be quite different, or they may vanish.", "r²SCAN puts the filled 5f levels of neptunium too high and the empty ones too low, so the real gap may be much wider than r²SCAN's, as it was by 1.5 to 2 eV in our tests of three dioxides.", "With spin–orbit coupling a gap in r²SCAN+U+rVV10 is usually too narrow, so it needn't be nearer the real one than the gap without."], "caution": "Some of these results are doubtful; see the notes after them.", "values": {"magnetic_order": "ferromagnetic", "kind_of_order_is_decided_in_this_method": false, "net_moment_μB_per_formula_unit": 7.0, "magnetisation_T": 0.4, "site_moments_μB": {"Cr": 2.88, "Np": 3.55}, "with_spin_orbit": {"sizes_of_spin_moments_μB": {"Cr": 2.91, "Np": 3.39}, "net_spin_moment_μB_per_formula_unit": 6.88}, "without_it_on_the_same_k_points": {"sizes_of_spin_moments_μB": {"Cr": 2.88, "Np": 3.56}, "net_spin_moment_μB_per_formula_unit": 7.0}, "list_of_orders": [{"order": "parallel spins", "energy_meV_per_magnetic_atom": 0}, {"order": "spins opposed in none of the Cr–Np pairs at 3.83 Å, none at 5.06 Å, all at 6.15 Å and all of the Cr–Cr pairs at 6.19 Å", "energy_meV_per_magnetic_atom": 0.6}, {"order": "spins opposed in all of the Cr–Np pairs at 3.83 Å, none at 5.06 Å, half at 6.15 Å and half of the Cr–Cr pairs at 6.19 Å", "energy_meV_per_magnetic_atom": 4.7}, {"order": "spins opposed in none of the Cr–Np pairs at 3.83 Å, all at 5.06 Å, half at 6.15 Å and half of the Cr–Cr pairs at 6.19 Å", "energy_meV_per_magnetic_atom": 42}, {"order": "Cr opposed to Np (spins opposed in all of the Cr–Np pairs at 3.83 Å, all at 5.06 Å, all at 6.15 Å and none of the Cr–Cr pairs at 6.19 Å)", "energy_meV_per_magnetic_atom": 46}]}, "structure": {"cell": {"a": 6.411, "b": 10.584, "c": 6.275, "beta": 105.71}, "sites": [["Cr", "2a", 0, 0, 0], ["Np", "2d", 0, 0.5, 0.5], ["Cl", "4i", 0.2513, 0, 0.7802], ["Cl", "8j", 0.2058, 0.1584, 0.231]], "relaxed_in": "r²SCAN+U+rVV10 (U = 1 eV on Cr)", "starting_structure": "a calculated one from the Alexandria database"}, "ground_state": {"method": "r²SCAN+U+rVV10", "program": "dft", "energy_above_hull_meV_per_atom": 107}, "notes_on_the_results": {"notes": ["By their coarse meshes of k-points, the list's energies can be several meV off.", "The magnetic order is undecided, since the lowest states are too close to rank with confidence. One of them has opposed spins and no net moment, and the values are for another. The pairs that Cl bridges at over 140° are Cr–Cl–Np at 5.06 Å (175°).", "This is the lowest state found from 15 collinear starts. The list's distances and energies, per Cr or Np atom, are from rougher runs with fewer k-points, on the structure relaxed from parallel spins. With the two compared states relaxed and with the full k-points, the best other state lies 0.6 meV per Cr or Np atom higher. The list leaves out further states, from +14.9 up.", "The electrons with a U may settle in several states, and this is the lowest that a search found in this cell."]}}